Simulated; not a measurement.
{"series": "Al(N(CH3)2)3* + TiI4* → Al(N(CH3)2)3I* + TiI3*, on the clean faces of conductors", "what_changes": "the face", "about": "These values are gathered from the members' own records, and the series may have further members that aren't given here. A pair of members is compared in the methods that have both. The methods disagree on it if two put it in opposite orders, each by more than any stated margin, and it's otherwise too close to tell if one is within that margin. Signs are counted likewise. A percentage is null where the mean size is within the margin. Agreement between methods doesn't show that they're right.", "quantities": [{"quantity": "the reaction's energy, in eV", "methods_and_checks": ["Plane-wave PAW DFT. rev-vdW-DF2 made the structures and vibrations, from starts that learned potentials proposed, and r²SCAN+rVV10, optB88-vdW and RPBE are single points on those structures. optB88-vdW is close kin to rev-vdW-DF2, so their agreement shows little, and RPBE has no dispersion, so it binds large fragments too weakly. A star marks what is adsorbed. Each fragment is alone in its cell on a clean face, where a film that grows is crowded and rough. Energies are electronic, with no zero-point energy unless they say so. Against 9 binding energies of H, O and small molecules on Ru, Rh and Ir, derived from measurements, the mean absolute error was 0.33 eV (29% of the mean size) in rev-vdW-DF2, 0.49 (43%) in r²SCAN+rVV10, 0.33 (29%) in optB88-vdW and 0.29 (25%) in RPBE. In rev-vdW-DF2, all of them were too strong. RPBE's error is mostly that of NH₃ and two alkanes, which it binds too weakly or not at all. In rev-vdW-DF2, 7 differences between them of over 0.2 eV (0.61 on average) were 25% off, and 100% had the right sign. So rev-vdW-DF2 missed our pass mark (0.2 eV and 25%, with differences under 50% off and 85% right in sign). Trends between faces are barely tested. No measured case had a halogen, a precursor or a large ligand, or was on Mo or a compound. In all 26 whole reactions that were checked against tabulated enthalpies (of metal halides, carbonyls and RuO₄), all four methods put the way from the gaseous precursor to the film too far uphill, by a mean 1.6 to 1.9 eV a molecule (47% to 57% of the mean size). Their spread doesn't show this error, and how it's shared among the steps is unknown."], "members": [{"member": "Al₃Ti(110)", "note": "TiI4* has a moment in r²SCAN+rVV10 that differs from rev-vdW-DF2's by over 2 μB, so that energy may include the slab's own magnetism.", "rev-vdW-DF2": 0.36, "r²SCAN+rVV10": 0.46, "optB88-vdW": 0.29, "RPBE": 0.46}, {"member": "γ-TiAl(110)", "note": "TiI4* is taken as it lands from the gas, with no full bond from its Ti to the slab. A form with one may be much lower, and may be the one in which it lands on another face. TiI4* has a moment, but r²SCAN+rVV10 would make the whole slab a magnet. So that method ran without spin, and its energy includes rev-vdW-DF2's change with spin, of -0.06 eV. TiI4* has a moment in RPBE that differs from rev-vdW-DF2's by over 2 μB, so that energy may include the slab's own magnetism. ", "rev-vdW-DF2": -1.31, "r²SCAN+rVV10": -1.45, "optB88-vdW": -1.25, "RPBE": -0.75}], "agreement": {"margin": 0.05, "all methods but RPBE": {"on_each_member's_sign": {"agree": 2, "disagree": 0}, "on_each_pair's_order": {"agree": 1, "disagree": 0}}, "all methods": {"on_each_member's_sign": {"agree": 2, "disagree": 0}, "on_each_pair's_order": {"agree": 1, "disagree": 0}}, "r²SCAN+rVV10 against rev-vdW-DF2": {"on_each_member's_sign": {"agree": 2, "disagree": 0}, "on_each_pair's_order": {"agree": 1, "disagree": 0}, "mean_difference": -0.02, "mean_absolute_difference_as_percent_of_the_mean_size": 14.4, "mean_absolute_difference_in_changes_between_members_as_percent_of_their_mean_size": 14.4}, "optB88-vdW against rev-vdW-DF2": {"on_each_member's_sign": {"agree": 2, "disagree": 0}, "on_each_pair's_order": {"agree": 1, "disagree": 0}, "mean_difference": -0.005, "mean_absolute_difference_as_percent_of_the_mean_size": 7.8, "mean_absolute_difference_in_changes_between_members_as_percent_of_their_mean_size": 7.8}, "RPBE against rev-vdW-DF2": {"on_each_member's_sign": {"agree": 2, "disagree": 0}, "on_each_pair's_order": {"agree": 1, "disagree": 0}, "mean_difference": 0.33, "mean_absolute_difference_as_percent_of_the_mean_size": 39.5, "mean_absolute_difference_in_changes_between_members_as_percent_of_their_mean_size": 27.5}}}, {"quantity": "the barrier, as the rise from the reactants to the highest of them, the top and the products, in eV", "methods_and_checks": ["Plane-wave PAW DFT. rev-vdW-DF2 made the structures and vibrations, from starts that learned potentials proposed, and r²SCAN+rVV10, optB88-vdW and RPBE are single points on those structures. optB88-vdW is close kin to rev-vdW-DF2, so their agreement shows little, and RPBE has no dispersion, so it binds large fragments too weakly. A star marks what is adsorbed. Each fragment is alone in its cell on a clean face, where a film that grows is crowded and rough. Energies are electronic, with no zero-point energy unless they say so. Against 15 barriers of small molecules on Ru, Rh, Ir and NiAl, derived from measurements (three are those of functionals that match molecular beams, one of them RPBE), the mean absolute error was 0.41 eV (46% of the mean size) in rev-vdW-DF2, 0.50 (55%) in r²SCAN+rVV10, 0.35 (39%) in optB88-vdW and 0.16 (18%) in RPBE. On average rev-vdW-DF2 put the 7 from the gas 0.56 eV (77%) too low, the 5 splittings on the surface 0.29 eV (31%) too low and the 3 recombinations 0.28 eV (22%) too high. In rev-vdW-DF2, 29 differences between them of over 0.2 eV (0.87 on average) were 58% off, and 86% had the right sign. So rev-vdW-DF2 missed our pass mark (0.2 eV and 25%, with differences under 50% off and 85% right in sign). RPBE met it. Trends between faces are barely tested. No measured case had a halogen, a precursor or a large ligand, or was on Mo or a silicide. In all 26 whole reactions that were checked against tabulated enthalpies (of metal halides, carbonyls and RuO₄), all four methods put the way from the gaseous precursor to the film too far uphill, by a mean 1.6 to 1.9 eV a molecule (47% to 57% of the mean size). Their spread doesn't show this error, and how it's shared among the steps is unknown."], "members": [{"member": "Al₃Ti(110)", "note": "On the lowest proposed path DFT couldn't converge this step's saddle, so the barrier is only an estimate, which may be too high or too low. TiI4* has a moment in r²SCAN+rVV10 that differs from rev-vdW-DF2's by over 2 μB, so that energy may include the slab's own magnetism. The top has a moment in r²SCAN+rVV10 that differs from rev-vdW-DF2's by over 2 μB, so that energy may include the slab's own magnetism. ", "rev-vdW-DF2": 1.06, "r²SCAN+rVV10": 1.12, "optB88-vdW": 0.97, "RPBE": 1.23}, {"member": "γ-TiAl(110)", "note": "TiI4* is taken as it lands from the gas, with no full bond from its Ti to the slab. A form with one may be much lower, and may be the one in which it lands on another face. TiI4* has a moment, but r²SCAN+rVV10 would make the whole slab a magnet. So that method ran without spin, and its energy includes rev-vdW-DF2's change with spin, of -0.06 eV. TiI4* has a moment in RPBE that differs from rev-vdW-DF2's by over 2 μB, so that energy may include the slab's own magnetism. The top has a moment, but r²SCAN+rVV10 would make the whole slab a magnet. So that method ran without spin, and its energy includes rev-vdW-DF2's change with spin, of -0.00 eV. The top has a moment in RPBE that differs from rev-vdW-DF2's by over 2 μB, so that energy may include the slab's own magnetism. The top had the program's warning on its electronic state: unconfirmed state. The minimum just before the top, with the reactants side by side, lies 0.81 eV below them apart, so the barrier from there is that much higher.", "rev-vdW-DF2": 0.0, "r²SCAN+rVV10": 0.0, "optB88-vdW": 0.0, "RPBE": 0.01}], "agreement": {"margin": 0.05, "all methods but RPBE": {"on_each_member's_sign": {"agree": 1, "disagree": 0, "too_close_to_tell": 1}, "on_each_pair's_order": {"agree": 1, "disagree": 0}}, "all methods": {"on_each_member's_sign": {"agree": 1, "disagree": 0, "too_close_to_tell": 1}, "on_each_pair's_order": {"agree": 1, "disagree": 0}}, "r²SCAN+rVV10 against rev-vdW-DF2": {"on_each_member's_sign": {"agree": 1, "disagree": 0, "too_close_to_tell": 1}, "on_each_pair's_order": {"agree": 1, "disagree": 0}, "mean_difference": 0.03, "mean_absolute_difference_as_percent_of_the_mean_size": 5.7, "mean_absolute_difference_in_changes_between_members_as_percent_of_their_mean_size": 5.7}, "optB88-vdW against rev-vdW-DF2": {"on_each_member's_sign": {"agree": 1, "disagree": 0, "too_close_to_tell": 1}, "on_each_pair's_order": {"agree": 1, "disagree": 0}, "mean_difference": -0.045, "mean_absolute_difference_as_percent_of_the_mean_size": 8.5, "mean_absolute_difference_in_changes_between_members_as_percent_of_their_mean_size": 8.5}, "RPBE against rev-vdW-DF2": {"on_each_member's_sign": {"agree": 1, "disagree": 0, "too_close_to_tell": 1}, "on_each_pair's_order": {"agree": 1, "disagree": 0}, "mean_difference": 0.09, "mean_absolute_difference_as_percent_of_the_mean_size": 17.0, "mean_absolute_difference_in_changes_between_members_as_percent_of_their_mean_size": 15.1}}}]}